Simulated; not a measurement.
{"formula": "SrAuF4", "space_group": "I4/mcm", "property": "phonon spectrum", "method": {"name": "harmonic phonons by finite displacements in r²SCAN", "program": "The DFT code for the forces and phonopy 4.13 for the interpolation, with our own scripts for the force constants and sums", "known_error": "In our tests of r²SCAN on magnetic insulators, mostly with a U, the highest optical frequency at Γ, without any longitudinal shift, was typically 1% from the measured one and at worst 35% (17 crystals), and the entropy, which lacks the spins' part, up to 22% too low (4)."}, "notes": ["The force constants are from frozen waves at 4 distinct wavevectors, on a superlattice that is at least 11 Å across.", "The LO–TO splitting is from Born charges and ε∞ found by perturbation theory with PBEsol+U, on the crystal as relaxed in PBEsol+U, with a U of 2.5 eV on Au, so the longitudinal modes and the highest frequency are less sure than the rest.", "The sums over the modes are given whether or not the crystal survives to each temperature, and leave out anharmonicity, thermal expansion and the spins' part.", "An instability between the calculated wavevectors could be missed, as could a weak one to a uniform strain.", "The Debye temperature is that of a Debye spectrum with the same mean frequency, and can lie far from the usual one, which rests on the sound waves.", "The dispersion's lines are in the reciprocal axes of the conventional cell, and run from Γ up to the wave that doubles the primitive cell. A point with * is interpolated, which is least sure for the lowest branches, and can make a real mode imaginary. At ζ = 0 the longitudinal modes have their shift for that direction.", "Wavevectors q are in the reciprocal axes of the conventional cell.", "The values leave out spin–orbit coupling.", "The remaining notes are on the crystal's structure and ground state.", "With spin–orbit coupling a gap in r²SCAN is usually too narrow, so it needn't be nearer the real one than the gap without.", "r²SCAN can choose the wrong magnetic order, or give one to a crystal that really has none."], "caution": "The crystal's structure or ground state is in some doubt; see the notes after the results.", "structure": {"cell": {"a": 5.825, "c": 11.212}, "sites": [["Sr", "4a", 0, 0, 0.25], ["Au", "4d", 0, 0.5, 0], ["F", "16l", 0.181, 0.681, 0.1336]], "relaxed_in": "r²SCAN", "starting_structure": "a calculated one from the Alexandria database"}, "values": {"has_imaginary_modes": false, "highest_frequency_cm-1": 480, "optical_frequencies_at_gamma_cm-1": [79, 79, 79, 101, 102, 102, 114, 114, 148, 159, 168, 168, 169, 171, 172, 172, 195, 206, 219, 223, 223, 250, 267, 267, 299, 299, 306, 384, 389, 390, 390, 463, 464], "frequencies_at_zone_boundary_cm-1": {"q = (1/2, 0, 1/2)": [53, 53, 62, 62, 78, 78, 106, 106, 119, 119, 130, 130, 143, 143, 160, 160, 182, 182, 191, 191, 222, 222, 233, 233, 255, 255, 270, 270, 308, 308, 388, 388, 437, 437, 454, 454], "q = (1/2, 1/2, 0)": [53, 65, 67, 68, 70, 79, 80, 82, 86, 115, 122, 141, 143, 159, 176, 180, 181, 186, 204, 210, 218, 224, 235, 243, 244, 253, 256, 258, 279, 346, 386, 390, 419, 444, 444, 460], "q = (0, 0, 1)": [62, 62, 64, 64, 71, 71, 95, 98, 100, 111, 116, 116, 147, 147, 174, 180, 189, 194, 194, 196, 205, 219, 237, 237, 255, 255, 260, 260, 265, 294, 417, 417, 420, 439, 449, 480]}, "dispersion_cm-1": {"(ζ, 0, 0)": {"ζ = 0": [0, 0, 0, 79, 79, 81, 101, 102, 102, 114, 119, 148, 159, 168, 169, 171, 172, 172, 183, 195, 206, 219, 223, 223, 250, 267, 299, 299, 306, 306, 384, 389, 390, 440, 463, 464], "ζ = 1/2*": [50, 55, 61, 70, 72, 74, 106, 109, 112, 120, 128, 133, 140, 145, 163, 168, 171, 187, 188, 193, 222, 229, 230, 231, 250, 261, 266, 271, 299, 306, 395, 407, 426, 431, 452, 458], "ζ = 1": [62, 62, 64, 64, 71, 71, 95, 98, 100, 111, 116, 116, 147, 147, 174, 180, 189, 194, 194, 196, 205, 219, 237, 237, 255, 255, 260, 260, 265, 294, 417, 417, 420, 439, 449, 480]}, "(ζ, ζ, 0)": {"ζ = 0": [0, 0, 0, 79, 79, 81, 101, 102, 102, 114, 119, 148, 159, 168, 169, 171, 172, 172, 183, 195, 206, 219, 223, 223, 250, 267, 299, 299, 306, 306, 384, 389, 390, 440, 463, 464], "ζ = 1/4*": [34, 41, 61, 64, 74, 75, 97, 102, 107, 115, 131, 135, 147, 158, 166, 173, 175, 179, 192, 198, 214, 221, 229, 236, 241, 265, 271, 275, 297, 334, 388, 388, 406, 439, 456, 462], "ζ = 1/2": [53, 65, 67, 68, 70, 79, 80, 82, 86, 115, 122, 141, 143, 159, 176, 180, 181, 186, 204, 210, 218, 224, 235, 243, 244, 253, 256, 258, 279, 346, 386, 390, 419, 444, 444, 460]}, "(0, 0, ζ)": {"ζ = 0": [0, 0, 0, 79, 79, 79, 101, 102, 102, 114, 114, 148, 159, 168, 168, 169, 172, 172, 195, 206, 208, 219, 223, 223, 250, 267, 267, 299, 299, 306, 389, 390, 390, 463, 464, 464], "ζ = 1/2*": [31, 31, 61, 75, 75, 88, 90, 90, 100, 116, 116, 134, 154, 154, 164, 176, 186, 186, 196, 199, 207, 219, 230, 230, 256, 261, 261, 277, 277, 301, 400, 406, 406, 454, 456, 474], "ζ = 1": [62, 62, 64, 64, 71, 71, 95, 98, 100, 111, 116, 116, 147, 147, 174, 180, 189, 194, 194, 196, 205, 219, 237, 237, 255, 255, 260, 260, 265, 294, 417, 417, 420, 439, 449, 480]}}, "density_of_states": {"bin_width_cm-1": 25, "percent_of_modes": [0, 2, 11, 7, 9, 7, 7, 11, 6, 8, 9, 3, 3, 0, 0, 4, 3, 4, 5, 0]}, "mean_frequency_cm-1": 210, "mean_frequency_by_element_cm-1": {"Sr": 143, "Au": 109, "F": 252}, "debye_temperature_of_the_mean_frequency_K": 403, "widest_gap_cm-1": 38, "branch_groups": [{"branches": 30, "range_cm-1": [0, 346], "kinetic_energy_percent": {"F": 62, "Sr": 20, "Au": 18}}, {"branches": 6, "range_cm-1": [384, 480], "kinetic_energy_percent": {"F": 92}}], "zero_point_energy_meV_per_atom": 39.1, "vibrational_free_energy_meV_per_atom": {"50 K": 39, "100 K": 35, "200 K": 18, "298 K": -9, "600 K": -133, "1000 K": -355}, "vibrational_entropy_J_per_K_mol_atoms": {"50 K": 3.4, "100 K": 10.1, "200 K": 22.0, "298 K": 30.5, "600 K": 47.0, "1000 K": 59.5}, "isochoric_heat_capacity_J_per_K_mol_atoms": {"50 K": 6.3, "100 K": 13.5, "200 K": 20.1, "298 K": 22.5, "600 K": 24.3, "1000 K": 24.7}, "isochoric_specific_heat_at_298_K_J_per_g_K": 0.374, "mean_on_site_force_constant_N_per_m": {"Sr": 125, "Au": 247, "F": 86}, "rms_displacement_along_one_axis_at_298_K_Å": {"Sr": 0.095, "Au": 0.093, "F": 0.125}, "rms_displacement_along_one_axis_at_0_K_Å": {"Sr": 0.041, "Au": 0.034, "F": 0.068}, "rms_displacement_by_axis_at_298_K_Å": {"Sr": {"c": 0.099, "perpendicular to c": 0.093}, "Au": {"c": 0.084, "perpendicular to c": 0.097}, "F": {"c": 0.126, "perpendicular to c": 0.124}}}, "ground_state": {"method": "r²SCAN", "program": "dft", "energy_above_hull_meV_per_atom": 56, "magnetic_order": "antiferromagnetic"}, "notes_on_the_results": {"notes": ["The optical frequencies at Γ are without the shift of the longitudinal modes, which takes none above the highest.", "The zone's boundary is listed only where a wave doubles the cell. The softest mode there has 65% of its kinetic energy on Au, 19% on Sr and 16% on F. Au moves furthest.", "The forces are those of its calculated antiferromagnetic order at 0 K.", "The remaining notes are on the crystal's structure and ground state.", "Without a U, the gap in r²SCAN of a compound with moments on an open d shell can be several times too narrow."]}, "run_times": {"this_property": ["r²SCAN single point (24 atoms, 64 k-points, spin-polarised): 47 s on 4 vCPUs (Intel Xeon).", "r²SCAN single point, 27 runs (spin-polarised): from 10 s (24 atoms, 64 k-points) to 90 s (48 atoms, 32 k-points) on 16 vCPUs, summing to 19 min.", "PBEsol+U single point, 5 runs (24 atoms, spin-polarised): from 12 s (16 k-points, light settings) to 34 s (100 k-points) on 4 vCPUs (Intel Xeon), summing to 1.8 min.", "PBEsol+U search for the lowest filling of the orbitals, 2 runs (24 atoms, 8 k-points, spin-polarised, light settings): 18 to 31 s each on 4 vCPUs (Intel Xeon).", "PBEsol+U relaxation (24 atoms, 32 k-points, spin-polarised, 5 steps): 19 s on 16 vCPUs (Intel Xeon).", "PBEsol+U single point with band energies, 2 runs (24 atoms, 100 k-points, spin-polarised): 27 s (bands at 43 k-points) and 31 s (bands at 31 k-points) on 16 vCPUs (Intel Xeon).", "PBEsol+U DFPT permittivity and Born charges with their ground state (24 atoms, 75 k-points, further k-points of its own for the field's response, spin-polarised): 56 s on 16 vCPUs (Intel Xeon).", "phonopy, phonon spectrum and thermal properties from given force constants (12 atoms): 5 s on 4 vCPUs (Intel Xeon).", "phonopy, phonon density of states from given force constants (12 atoms): 2 s on 4 vCPUs (Intel Xeon).", "phonopy, phonon dispersion from given force constants (12 atoms): 2 s on 4 vCPUs (Intel Xeon).", "Together these used 5.9 vCPU-hours."]}}